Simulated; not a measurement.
{"formula": "ZrSnS3", "space_group": "Pnma", "property": "the optical frequencies, with the atoms that move in each", "method": {"name": "lattice dynamics at Γ, starting from the crystal as relaxed in MS2", "program": "VASP 6.6.1", "run_in": "MS2", "as_run": ["VASP calculated the vibrations at Γ from displacements in MS2, for the relaxed crystal."], "in_general": "The harmonic frequencies at the zone centre of the primitive cell are calculated in the ground state's own method and magnetic order, for a metal or an insulator. They leave out the longitudinal shift, anharmonicity and the rest of the zone, so they can't show that a crystal is stable. Against 15 or more crystals' measurements, r²SCAN's and HSE06's highest frequency was typically 2 or 3% off, more if soft. Our DFT code gives the force constants, or VASP the forces on displaced atoms, from which our own scripts take them. The scripts impose the crystal's symmetry and the acoustic sum rule, and find the modes."}, "notes": ["VASP calculated the vibrations at Γ from displacements in MS2, for the relaxed crystal."], "values": {"lowest_optical_vibration_at_Γ_in_cm⁻¹": 30, "highest_vibration_at_Γ_without_the_longitudinal_shift_in_cm⁻¹": 338}, "structure": {"cell": {"a": 9.318, "b": 3.74, "c": 13.908}, "sites": [["Zr", "4c", 0.1629, 0.25, 0.0484], ["Sn", "4c", 0.0398, 0.25, 0.6712], ["S", "4c", 0.0104, 0.25, 0.8929], ["S", "4c", 0.1705, 0.25, 0.4918], ["S", "4c", 0.2708, 0.25, 0.2153]], "relaxed_in": "MS2", "starting_structure": "a measured one from the Crystallography Open Database"}, "notes_on_the_results": {"notes": ["Optical vibrations at Γ in cm⁻¹, each with the element that has the largest share of its kinetic energy: 30 (42% Sn), 30 (42% Sn), 38 (90% Sn), 41 (86% Sn), 46 (81% Sn), 49 (77% Sn), 52 (78% Sn), 55 (50% Sn), 63 (65% Sn), 65 (63% Zr), 67 (46% Sn), 69 (48% Sn), 71 (57% Zr), 74 (59% Zr), 78 (78% Zr), 79 (80% Zr), 85 (78% Sn), 116 (43% Sn), 117 (45% Sn), 154 (48% Zr), 156 (57% Zr), 167 (67% S), 167 (70% S), 182 (88% S), 187 (83% S), 191 (85% S), 191 (87% S), 196 (86% S), 204 (88% S), 211 (91% S), 211 (92% S), 213 (90% S), 214 (90% S), 229 (77% S), 231 (75% S), 237 (99% S), 238 (99% S), 243 (86% S), 247 (99% S), 247 (100% S), 254 (82% S), 259 (85% S), 262 (85% S), 265 (97% S), 281 (74% S), 281 (96% S), 289 (82% S), 290 (73% S), 302 (87% S), 303 (60% S), 306 (74% S), 313 (87% S), 322 (92% S), 323 (97% S), 327 (93% S), 335 (77% S), 338 (69% S). In a polar crystal these are the transverse frequencies.", "Each element's frequency in cm⁻¹, if one of its atoms moved in every primitive cell, all in step, with the other atoms held, as a root mean square over sites and directions: Zr 167, Sn 102 and S 238. That leaves out the forces between an atom and its own copies, the nearest 3.7 Å away, so an atom that moved alone could be far faster. The root mean square of all the frequencies at Γ, with the three acoustic ones as zero, is 204 cm⁻¹."]}, "run_times": {"this_calculation": ["VASP, MS2 forces in one displaced cell for Γ phonons, 40 runs (20 atoms): from 5.2 min (60 k-points) to 44 min (198 k-points) on 16 vCPUs, summing to 12 h."]}}